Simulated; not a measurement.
{"material": "amorphous Al₅₅Ge₄₀Si₅ oxide", "family": "silicate glasses and oxynitrides", "design": {"base": "Al", "second": "Ge", "second_percent": 40, "third": "Si", "third_percent": 5, "fourth": null, "fourth_percent": 0, "nitrogen": 0}, "nominal_atomic_percent": {"Al": 20.18, "Ge": 14.68, "O": 63.3, "Si": 1.83}, "method": "One cell of this glass, which learned potentials quenched from the melt and DFT then relaxed. One cell's values scatter about the glass's. Springs kept the hot anions from pairing. So fast a quench leaves more disorder than a real glass has, and the composition may really crystallise or unmix. VASP then calculated the cells in r²SCAN+rVV10 at one k-point, without spin. A learned potential proposes how the ions follow a strain or a field, and directions in which it slides are pinned. That can leave one cell's modulus a fifth too high. The moduli are Voigt's averages, an upper bound. Neighbours are counted within 1.32 times the cation's usual distance to its three nearest anions, and their means are over the cations. The mean bond length averages each kind of bond's median. The formation energy is from the elements' crystals and molecules, with no correction. The electrons' responses are plain r²SCAN's. The spectrum is of independent electrons on a finer mesh, with the empty bands raised by HSE06's shift. Tauc's line is fitted where α is 30,000 to 200,000 per cm, and no gap is given where it ends well below the cells' lowest transitions. The index is at 633 nm, from ε∞ in a finite field, with that spectrum's dispersion.", "check_against_measurements": {"summary": "Against measurements on dense films and bulk glasses of oxides and oxynitrides, this method's mean error, and its root-mean-square error in a change, were: density 1% low and 5% (45 cases); Young's modulus 18% low and 21% (29 cases); index 1% high and 3% (34 cases); dielectric constant κ 3% low and 37% (76 cases); Tauc gap 13% low and 23% (31 cases, and 1 with no value). Over amorphous materials of all sorts, they were 1% high and 2% for 50 bond lengths, and 1% high and 13% for 53 coordination numbers. No formation energy or thermal conductivity was compared.", "properties": {"density": {"bar": "met", "least_change_taken_as_resolved": "12%"}, "Young's modulus": {"bar": "missed, with an error in a change of 21% (23% among films), against a bar of 11% and 64% for predicting no change", "least_change_taken_as_resolved": "26%"}, "refractive index": {"bar": "missed, with an error in a change of 4.1% among films, against a bar of 3.5% and 19% for predicting no change", "least_change_taken_as_resolved": "7%"}, "dielectric constant κ": {"bar": "missed, with an error in a change of 37% (45% among films), against a bar of 15% and 90% for predicting no change", "least_change_taken_as_resolved": "57%"}, "Tauc gap": {"bar": "missed, with an error in a change of 23%, against a bar of 9% and 39% for predicting no change", "least_change_taken_as_resolved": "26%"}, "mean bond length": {"bar": "missed, with an error in a change of 2.7% among films, against a bar of 2% and 22% for predicting no change", "least_change_taken_as_resolved": "4%"}, "mean coordination number": {"bar": "missed, with an error in a change of 13% (15% among films), against a bar of 10% and 69% for predicting no change", "least_change_taken_as_resolved": "17%"}}}, "atoms_in_the_cell": {"Al": 20, "Ge": 14, "O": 62, "Si": 2}, "density_g_per_cm3": 3.612, "youngs_modulus_gpa": 103.506, "mean_coordination": 4.417, "mean_bond_length_angstrom": 1.795, "formation_energy_ev_per_atom": -2.539, "static_dielectric_constant": 8.051, "refractive_index": 1.694, "tauc_gap_ev": 4.577, "bulk_modulus_gpa": 66.401, "shear_modulus_gpa": 41.729, "electronic_dielectric_constant": 2.815, "hse06_gap_between_levels_at_gamma_ev": 4.243, "failures": [], "structure_from_the_learned_potential": {"cubic_cell_side_angstrom": 10.632, "positions_angstrom": {"Al": [[9.172, 9.143, 10.627], [4.819, 7.386, 10.21], [5.934, 4.873, 2.819], [8.875, 5.911, 2.646], [6.832, 6.405, 4.76], [5.721, 3.806, 6.061], [0.474, 2.219, 9.799], [8.529, 4.202, 8.155], [4.876, 9.033, 5.151], [5.166, 0.662, 6.705], [10.435, 0.472, 1.868], [5.982, 7.586, 7.428], [3.468, 5.779, 6.737], [10.558, 10.0, 8.061], [1.584, 10.066, 0.022], [7.889, 3.727, 0.686], [0.059, 3.944, 2.224], [6.231, 1.16, 4.287], [3.296, 3.278, 8.042], [0.925, 7.751, 6.437]], "Ge": [[4.436, 0.971, 1.491], [10.6, 2.492, 7.13], [0.813, 8.062, 2.693], [3.72, 8.599, 2.079], [5.896, 4.709, 8.928], [2.163, 5.97, 9.603], [3.363, 8.833, 8.145], [2.986, 4.865, 3.716], [9.442, 1.6, 4.145], [7.548, 0.668, 0.439], [2.744, 2.235, 5.553], [9.682, 5.329, 5.505], [2.544, 3.43, 0.354], [0.884, 10.296, 4.915]], "O": [[1.551, 3.105, 6.585], [7.796, 10.038, 9.814], [3.52, 2.426, 1.342], [0.486, 6.179, 5.856], [2.607, 7.546, 7.112], [2.528, 5.075, 8.139], [3.069, 5.984, 5.038], [3.06, 7.458, 9.78], [6.331, 0.421, 7.954], [5.084, 0.935, 3.046], [9.066, 5.833, 8.133], [6.098, 4.786, 4.664], [10.503, 7.994, 7.907], [8.513, 2.076, 0.395], [0.846, 9.639, 6.524], [5.972, 10.37, 5.261], [8.951, 7.529, 10.169], [2.221, 2.677, 9.393], [4.279, 5.272, 2.64], [7.389, 8.489, 7.713], [3.259, 10.213, 1.217], [5.823, 0.721, 0.428], [6.599, 3.701, 1.797], [5.812, 7.602, 5.587], [5.796, 2.119, 5.682], [4.046, 4.032, 6.552], [7.811, 1.622, 3.771], [7.508, 4.112, 9.656], [2.173, 0.783, 4.653], [10.316, 2.193, 2.711], [1.102, 8.569, 4.389], [3.605, 1.613, 7.003], [6.848, 4.195, 7.382], [4.69, 3.484, 9.129], [9.214, 4.688, 1.402], [0.486, 6.226, 9.81], [5.044, 8.107, 1.129], [8.817, 10.31, 1.368], [8.959, 10.502, 7.553], [0.724, 9.52, 1.659], [10.256, 1.453, 5.677], [3.99, 8.917, 3.717], [5.015, 8.439, 8.737], [9.387, 3.798, 6.438], [2.472, 9.962, 9.097], [9.969, 3.189, 8.716], [10.182, 10.598, 3.717], [2.323, 7.506, 2.009], [8.355, 6.435, 5.525], [1.492, 4.717, 2.841], [2.972, 5.094, 0.253], [5.842, 6.031, 10.062], [7.169, 6.275, 2.988], [0.771, 3.454, 0.605], [4.108, 9.655, 6.676], [0.468, 1.133, 8.242], [5.103, 6.07, 7.559], [3.271, 3.137, 4.185], [0.785, 0.992, 0.451], [9.62, 4.725, 3.819], [0.007, 9.624, 9.825], [9.944, 7.281, 2.518]], "Si": [[9.863, 6.902, 8.987], [7.548, 10.032, 8.11]]}}, "structure_relaxed_by_dft": {"cubic_cell_side_angstrom": 10.618, "positions_angstrom": {"Al": [[9.157, 9.113, 0.013], [4.824, 7.388, 10.204], [5.92, 4.865, 2.804], [8.853, 5.902, 2.636], [6.811, 6.402, 4.742], [5.707, 3.802, 6.045], [0.469, 2.219, 9.804], [8.519, 4.185, 8.14], [4.852, 9.022, 5.144], [5.154, 0.653, 6.694], [10.424, 0.474, 1.876], [5.973, 7.576, 7.409], [3.45, 5.774, 6.728], [10.559, 9.98, 8.064], [1.58, 10.054, 0.033], [7.881, 3.716, 0.684], [0.057, 3.947, 2.219], [6.224, 1.15, 4.277], [3.279, 3.265, 8.029], [0.932, 7.752, 6.401]], "Ge": [[4.435, 0.959, 1.473], [10.6, 2.482, 7.137], [0.807, 8.045, 2.71], [3.705, 8.577, 2.082], [5.89, 4.703, 8.915], [2.16, 5.97, 9.596], [3.354, 8.821, 8.144], [2.976, 4.89, 3.696], [9.441, 1.611, 4.149], [7.542, 0.665, 0.429], [2.768, 2.258, 5.541], [9.664, 5.318, 5.505], [2.55, 3.428, 0.353], [0.888, 10.316, 4.933]], "O": [[1.569, 3.107, 6.598], [7.802, 10.018, 9.792], [3.524, 2.422, 1.345], [0.488, 6.165, 5.847], [2.604, 7.528, 7.107], [2.525, 5.069, 8.134], [3.068, 5.997, 5.032], [3.064, 7.46, 9.773], [6.333, 0.414, 7.933], [5.101, 0.904, 3.021], [9.071, 5.811, 8.102], [6.078, 4.78, 4.647], [10.491, 7.983, 7.885], [8.516, 2.074, 0.381], [0.876, 9.638, 6.54], [5.965, 10.348, 5.249], [8.924, 7.504, 10.149], [2.218, 2.673, 9.382], [4.276, 5.306, 2.626], [7.392, 8.462, 7.698], [3.246, 10.193, 1.205], [5.81, 0.724, 0.386], [6.589, 3.684, 1.794], [5.798, 7.597, 5.574], [5.765, 2.114, 5.661], [4.027, 4.02, 6.532], [7.805, 1.633, 3.788], [7.501, 4.104, 9.64], [2.203, 0.789, 4.65], [10.307, 2.203, 2.71], [1.079, 8.559, 4.415], [3.608, 1.609, 7.006], [6.84, 4.177, 7.359], [4.681, 3.479, 9.112], [9.199, 4.683, 1.394], [0.483, 6.232, 9.808], [5.05, 8.106, 1.141], [8.801, 10.295, 1.374], [8.962, 10.486, 7.528], [0.729, 9.509, 1.678], [10.289, 1.438, 5.668], [3.945, 8.913, 3.724], [5.019, 8.424, 8.725], [9.374, 3.77, 6.424], [2.461, 9.951, 9.095], [9.958, 3.19, 8.717], [10.173, 10.594, 3.716], [2.312, 7.476, 2.008], [8.325, 6.416, 5.521], [1.468, 4.756, 2.845], [2.972, 5.096, 0.261], [5.837, 6.028, 10.052], [7.148, 6.266, 2.972], [0.775, 3.454, 0.612], [4.102, 9.643, 6.672], [0.465, 1.126, 8.256], [5.095, 6.056, 7.54], [3.263, 3.152, 4.149], [0.78, 0.989, 0.459], [9.596, 4.716, 3.812], [0.006, 9.591, 9.825], [9.911, 7.279, 2.521]], "Si": [[9.848, 6.892, 8.964], [7.551, 10.01, 8.091]]}}, "run_times": ["melt and quench on the learned potential PET-MAD-S 1.6, 6 runs (98 to 101 atoms): 3,517 to 4,672 s each on 4 vCPUs (AMD EPYC, Intel Xeon).", "r²SCAN+rVV10 relaxation in VASP, 6 runs (98 to 101 atoms): 454 to 1,153 s each on 16 vCPUs (AMD EPYC, Intel Xeon).", "r²SCAN response to a field in VASP, 4 runs (98 to 101 atoms): 627 to 1,432 s each on 16 vCPUs (AMD EPYC, Intel Xeon).", "r²SCAN+rVV10 force constants in VASP, 4 runs (98 to 101 atoms): 671 to 963 s each on 16 vCPUs (AMD EPYC, Intel Xeon).", "r²SCAN+rVV10 elastic constants in VASP, 6 runs (98 to 101 atoms): 1,191 to 2,549 s each on 16 vCPUs (AMD EPYC, Intel Xeon).", "HSE06 levels in VASP, 4 runs (98 to 101 atoms): 149 to 208 s each on 16 vCPUs (AMD EPYC, Intel Xeon).", "r²SCAN optical spectrum in VASP, 4 runs (98 to 101 atoms): 428 to 533 s each on 16 vCPUs (AMD EPYC, Intel Xeon)."]}